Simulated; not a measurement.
{"formula": "Ag2V3SeS6", "space_group": "Amm2", "property": "phonon-limited electrical resistivity", "method": {"name": "An attempt at harmonic phonons and their coupling to each spin's electrons by linear response in PBEsol, without spin–orbit coupling", "program": "dft", "known_error": "It leaves out magnons and disorder of the spins, and in our tests it gave 0.24 to 0.79 times the measured resistivities of seven magnets that are ordered at 300 K, and Fe's current a polarisation of 21%, against 77% measured in a film (arXiv:2412.20531)."}, "notes": ["It's in PBEsol since we don't run r²SCAN's linear response on magnets."], "caution": "The crystal's structure or ground state is in some doubt; see the notes after the results.", "structure": {"cell": {"a": 7.806, "b": 9.693, "c": 5.603}, "sites": [["Ag", "4d", 0, 0.164, 0], ["V", "2b", 0.5, 0, 0.103], ["V", "4e", 0.5, 0.1714, 0.6058], ["Se", "2a", 0, 0, 0.4332], ["S", "4c", 0.3205, 0, 0.4378], ["S", "8f", 0.3137, 0.166, 0.9388]], "relaxed_in": "r²SCAN", "starting_structure": "a calculated one, made by putting other elements into a structure from the Materials Project or the Crystallography Open Database and relaxing it with the learned potential PET-OMat"}, "values": {"resistivity_300K_microohm_cm": null}, "ground_state": {"method": "r²SCAN", "program": "dft", "energy_above_hull_meV_per_atom": 4, "magnetic_order": "antiferromagnetic"}, "notes_on_the_results": {"notes": ["No value is given. PBEsol loses its moments, so the response would be of another state than the ground state's. Either state may be the real one.", "The remaining notes are on the crystal's structure and ground state.", "The crystal's relaxation began in space group P-62m with 12 atoms in the primitive cell, and didn't keep that symmetry.", "DFT often gives a metal weak moments that the real one lacks, so this one's may not be real.", "Against the structure on which the magnetic orders were first compared, the lowest one's relaxation strains the crystal by up to 1.5% and shifts atoms by up to 0.29 Å.", "The ground state's bands, in r²SCAN, touch or overlap only slightly, and that functional can close a real gap."]}, "run_times": {"this_property": ["PBEsol single point (24 atoms, 24 k-points, spin-polarised): 44 s on 4 vCPUs (Intel Xeon).", "PBEsol single point, 2 runs (24 atoms, 224 k-points): 22 s (spin-polarised) and 30 s on 16 vCPUs.", "PBEsol relaxation (24 atoms, 90 k-points, 7 steps): 25 s on 16 vCPUs (Intel Xeon).", "Together these used 23 vCPU-minutes."]}}